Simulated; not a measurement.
{"formula": "Sn2Se3S", "space_group": "Pmn2_1", "property": "spin–orbit splittings at the band edges", "method": {"name": "r²SCAN with spin–orbit coupling", "program": "dft", "known_error": "In our tests on 11 semiconductors with no atom heavier than tellurium, r²SCAN's split-off energies were typically 5% under the measured ones (in Carrier and Wei, arXiv:cond-mat/0403409), while its gaps are usually too narrow, and its spin splittings have had only one test against measurement (Sakano et al., arXiv:1205.3005)."}, "notes": ["The bands, and so the gap, were made self-consistent with spin–orbit coupling, with no atom moved.", "Coordinates of k are in the reciprocal axes of the conventional cell."], "caution": "The crystal's structure or ground state is in some doubt; see the notes after the results.", "structure": {"cell": {"a": 3.786, "b": 6.552, "c": 12.345}, "sites": [["Sn", "2a", 0, 0.082, -0.0014], ["Sn", "2a", 0, 0.4142, 0.5], ["Se", "2a", 0, 0.4183, 0.8707], ["Se", "2a", 0, 0.7516, 0.1282], ["Se", "2a", 0, 0.7504, 0.6273], ["S", "2a", 0, 0.0842, 0.3831]], "relaxed_in": "r²SCAN+rVV10", "starting_structure": "a calculated one from the Open Quantum Materials Database"}, "values": {"r²SCAN_gap_without_the_coupling_eV": 0.85, "r²SCAN_gap_with_the_coupling_eV": 0.82, "valence_top_at": "near k = (0, 0.33, 0)", "conduction_bottom_at": "near k = (0.49, 0.5, 0)", "valence_spin_splitting_meV": 1, "conduction_spin_splitting_meV": 9, "conduction_spin_splitting_coefficient_α_eV_Å": 0.26}, "ground_state": {"method": "r²SCAN+rVV10", "program": "dft", "energy_above_hull_meV_per_atom": 6, "magnetic_order": "none"}, "notes_on_the_results": {"notes": ["Without the coupling, neither edge is a threefold level that lies clear of the other bands, so no split-off energy is given.", "Spins at the valence edge: the band's two branches lie within 1 meV of each other. The edge lies 0.160 Å⁻¹ from the zone-boundary point k = (0, 0.5, 0), where time reversal makes them meet, and 8.3 meV higher than the band there. That is more than the splitting, so the edge has been moved by something else, and no linear coefficient describes it.", "Spins at the conduction edge: the band's two branches lie 9.0 meV apart. The edge lies 0.017 Å⁻¹ from the zone-boundary point k = (0.5, 0.5, 0), where time reversal makes them meet, and 1.6 meV lower than the band there. Near that point they part by 2αk, with a linear coefficient α of 0.26 eV Å along [1 0 0] and next to nothing across it. The spins keep mostly to one axis, along [0 1 0]. Their component along it makes up 100% of their squared length, with each direction of k weighted by its splitting squared. Rashba's pattern makes up 50% of the spins' squared length, with the same weights.", "The remaining notes are on the crystal's structure and ground state.", "At its size, the gap in r²SCAN+rVV10 is typically 20 to 40% too narrow, by our tests, and can be under half the real one."]}, "run_times": {"this_property": ["r²SCAN single point, 2 runs (12 atoms): 15 s (30 k-points) and 29 s (112 k-points) on 4 vCPUs (Intel Xeon).", "r²SCAN single point with band energies (12 atoms, 72 k-points, bands at 98 k-points): 14 s on 16 vCPUs (AMD EPYC).", "r²SCAN single point with band energies (12 atoms, 72 k-points, bands at 12 k-points): 44 s on 4 vCPUs (Intel Xeon).", "r²SCAN+SOC single point with band energies (12 atoms, 60 k-points, with a search for the band edges over many further k-points): 52 s on 16 vCPUs (AMD EPYC).", "Together these used 23 vCPU-minutes."]}}